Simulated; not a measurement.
{"formula": "Cu2GeO3", "space_group": "Imm2", "property": "band gap", "method": {"name": "HSE06, without phonons or spin–orbit coupling, but for the values that name the coupling", "program": "dft", "known_error": "In our tests on 80 compounds of Cu or Ag, HSE06 missed the measured gap by 0.35 eV on average, and was usually too narrow."}, "notes": ["The change that spin–orbit coupling makes to the gap is from HSE06 made self-consistent with it.", "Coordinates of k are in the reciprocal axes of the conventional cell.", "The remaining notes are on the crystal's structure and ground state.", "r²SCAN binds monovalent Cu in oxides too weakly against divalent Cu and the metal, by about 0.1 eV for each Cu atom in our test against measurement. So it makes Cu₂O unstable against CuO and Cu, though the real one is stable.", "r²SCAN puts Cu's and Ag's filled d levels too high, so such a compound's gap is typically 0.8 to 1.5 eV too narrow, and can close."], "caution": "The crystal's structure or ground state is in some doubt; see the notes after the results.", "structure": {"cell": {"a": 2.997, "b": 10.918, "c": 4.344}, "sites": [["Cu", "4d", 0, 0.28, 0], ["Ge", "2a", 0, 0, 0.032], ["O", "2b", 0, 0.5, 0.3044], ["O", "4d", 0, 0.1342, 0.254]], "relaxed_in": "r²SCAN", "starting_structure": "a calculated one from the Open Quantum Materials Database"}, "values": {"band_gap_eV": 1.3, "gap_type": "indirect", "valence_top_at": "zone-boundary point k = (0, 1, 0)", "conduction_bottom_at": "Γ", "least_direct_gap_eV": 1.44, "least_direct_gap_at": "Γ", "band_gap_with_spin_orbit_eV": 1.3, "least_direct_gap_with_spin_orbit_eV": 1.42}, "ground_state": {"method": "r²SCAN", "program": "dft", "energy_above_hull_meV_per_atom": 200, "band_gap_eV": 0.0, "magnetic_order": "none"}, "notes_on_the_results": {"notes": ["The structure was relaxed as a metal's, since r²SCAN leaves it no gap.", "The remaining notes are on the crystal's structure and ground state.", "Another structure of this formula, one built by analogy in space group P2_12_12_1, lies 30 meV per atom below the crystal."]}, "run_times": {"this_property": ["HSE06 single point with band energies (6 atoms, 243 k-points, bands at 6 k-points): 26 s on 16 vCPUs (AMD EPYC).", "r²SCAN+SOC single point with band energies (6 atoms, 384 k-points, with a search for the band edges over many further k-points): 9 s on 16 vCPUs (AMD EPYC).", "HSE06+SOC single point with band energies (6 atoms, 243 k-points, bands at 1 k-point): 2.0 min on 16 vCPUs (AMD EPYC).", "Together these used 42 vCPU-minutes."]}}